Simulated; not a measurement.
{"subject": "Segregation of Si in place of Al to the (211) twin boundary of CuAl2 (θ phase)", "series": ["Guests in place of Al at the (211) twin boundary of CuAl2 (θ phase), in which the guest changes", "Si in place of Al at the grain boundaries of CuAl2 (θ phase), in which the boundary changes"], "method": "Plane-wave PAW r²SCAN, at a cutoff of 450 eV, with no spin–orbit coupling, zero-point energy or entropy. The periodic cell has 144 sites and one guest for every 0.74 nm² of the boundary, 8.4 Å from its images. Its size is fixed, and its second boundary, whose atoms are held, is 14.1 Å away. The learned potential PET-MAD proposed forms at the boundary from 71 starts. r²SCAN relaxed 12 of those forms, mostly the likeliest to be lowest. The perfect crystal, in a cell of 96 sites, was searched likewise. Throughout, the perfect crystal included, the guest replaces one Al atom. It may prefer another sort of site, which isn't compared here. A guest beside a vacancy wasn't tried, and a large one may lie lower there. Relaxations ran to 0.015 eV/Å, looser than the program's default, on 5 k-points with a Gaussian smearing of 0.25 eV. Each energy is a single point on 27 k-points, at a smearing of 0.15 eV, with a search for lower electronic states, extrapolated to no smearing. In those the program solves a few k-points and interpolates to the rest, which isn't its default, and the search's trials take a coarser mesh. The other cells' meshes are about as dense. The other methods are such single points on r²SCAN's lowest structures, scaled to their own volume of CuAl2: PBEsol (360 eV, lengths × 1.0011) and RPBE (360 eV, lengths × 1.0199). Neighbours are an element's atoms up to 1.25 times as far as its nearest. A segregation energy is a form's energy less that of the guest's lowest form in the perfect crystal, so a negative one means that the boundary binds it. Whether the guest would dissolve or precipitate isn't tested.", "known_errors": "In our tests on 6 cases in conducting compounds, twice the area moved the lowest segregation energy by 0.03 eV on average (3% of the mean size, and at most 0.05 eV), and the change in the work of separation by 0.02 eV on average (2% of the mean size, and at most 0.03 eV). Harder searches on other potentials found a form over 0.05 eV lower, in the bulk or at the boundary, in 1 of 20 random cases, and on the faces in 1 of 20. The wider cells were of NiAl, RuAl and TiN, the searches were in those, ZrN and TaN, and neither had a silicide or an antisite.", "lab_check": "Too few measurements could be compared to pass or fail our segregation energies in conducting compounds. Against the only one, a loosely measured free energy in NiAl, r²SCAN bound the guest too strongly, by 438% of the measured size.", "clean_boundary": {"method": "r²SCAN", "crystal": "θ phase", "disorientation_deg": 68.16, "energy_J_m2": 0.283, "excess_volume_A": -0.0, "work_of_separation_J_m2": 2.2, "roomiest_hole_radius_A": 2.11, "roomiest_hole_radius_in_the_bulk_A": 1.85, "repeat_in_coincidence_cells": 1, "found_by": "A search of 873 trials on interatomic potentials, ranked by the learned PET-MAD, varied the grains' slide, the boundary's number of atoms and its repeat, at the crystal's composition. r²SCAN relaxed the lowest candidates, and this is the lowest of those that ended soundly, or the simplest that ties with it."}, "in_the_perfect_crystal": [{"form": "in place of Al", "r²SCAN": {"site_without_the_guest": {"neighbours": "4 Cu at a mean 2.56 Å and 11 Al at a mean 3.04 Å", "Voronoi_volume_A3": 15.6}, "guest_to_neighbours_A": {"Cu": [2.51, 2.51, 2.51, 2.52], "Al": [2.57, 2.82, 2.82, 3.11, 3.11, 3.11, 3.11, 3.21]}, "guest_Voronoi_volume_A3": 15.1, "largest_move_of_the_host_A": 0.14, "guest_Bader_charge_e": -0.69}}], "at_the_boundary": [{"form": "in place of Al, 1.0 Å from the plane (the tightest site)", "such_places_per_nm2": 2.71, "r²SCAN": {"site_without_the_guest": {"neighbours": "3 Cu at a mean 2.49 Å and 10 Al at a mean 2.94 Å", "Voronoi_volume_A3": 15.2}, "guest_to_neighbours_A": {"Cu": [2.4, 2.42, 2.5], "Al": [2.63, 2.65, 2.66, 2.78, 2.87, 3.06, 3.09, 3.17]}, "guest_Voronoi_volume_A3": 14.8, "largest_move_of_the_host_A": 0.13, "guest_Bader_charge_e": -1.14, "segregation_energy_eV": -0.09}}, {"form": "in place of Al, 0.7 Å from the plane", "such_places_per_nm2": 2.71, "r²SCAN": {"site_without_the_guest": {"neighbours": "4 Cu at a mean 2.59 Å and 9 Al at a mean 2.95 Å", "Voronoi_volume_A3": 15.4}, "guest_to_neighbours_A": {"Cu": [2.42, 2.46, 2.61, 2.66], "Al": [2.57, 2.66, 2.66, 2.85, 3.07, 3.12, 3.19]}, "guest_Voronoi_volume_A3": 15.0, "largest_move_of_the_host_A": 0.12, "guest_Bader_charge_e": -1.13, "segregation_energy_eV": -0.03}}, {"form": "in place of Al, 1.0 Å from the plane", "such_places_per_nm2": 2.71, "r²SCAN": {"site_without_the_guest": {"neighbours": "3 Cu at a mean 2.50 Å and 10 Al at a mean 3.01 Å", "Voronoi_volume_A3": 16.0}, "guest_to_neighbours_A": {"Cu": [2.37, 2.42, 2.58], "Al": [2.57, 2.7, 2.84, 2.97, 2.98, 3.1, 3.11, 3.21]}, "guest_Voronoi_volume_A3": 15.6, "largest_move_of_the_host_A": 0.11, "guest_Bader_charge_e": -0.71, "segregation_energy_eV": 0.01}}, {"form": "in place of Al, 3.0 Å from the plane", "such_places_per_nm2": 2.71, "r²SCAN": {"site_without_the_guest": {"neighbours": "4 Cu at a mean 2.54 Å and 11 Al at a mean 3.04 Å", "Voronoi_volume_A3": 15.5}, "guest_to_neighbours_A": {"Cu": [2.44, 2.48, 2.52, 2.54], "Al": [2.54, 2.87, 2.91, 2.99, 3.08, 3.13, 3.15, 3.18]}, "guest_Voronoi_volume_A3": 15.1, "largest_move_of_the_host_A": 0.1, "guest_Bader_charge_e": -0.61, "segregation_energy_eV": 0.02}}, {"form": "in place of Al, 3.5 Å from the plane", "such_places_per_nm2": 2.71, "r²SCAN": {"site_without_the_guest": {"neighbours": "4 Cu at a mean 2.55 Å and 11 Al at a mean 3.04 Å", "Voronoi_volume_A3": 15.5}, "guest_to_neighbours_A": {"Cu": [2.46, 2.47, 2.53, 2.54], "Al": [2.56, 2.81, 2.81, 3.03, 3.06, 3.16, 3.17, 3.19]}, "guest_Voronoi_volume_A3": 15.0, "largest_move_of_the_host_A": 0.14, "guest_Bader_charge_e": -0.69, "segregation_energy_eV": 0.03}}, {"form": "in place of Al, 1.5 Å from the plane", "such_places_per_nm2": 2.71, "r²SCAN": {"site_without_the_guest": {"neighbours": "4 Cu at a mean 2.63 Å and 10 Al at a mean 2.96 Å", "Voronoi_volume_A3": 15.4}, "guest_to_neighbours_A": {"Cu": [2.45, 2.46, 2.56, 2.96], "Al": [2.54, 2.72, 2.73, 2.82, 2.91, 3.04, 3.07]}, "guest_Voronoi_volume_A3": 14.9, "largest_move_of_the_host_A": 0.13, "guest_Bader_charge_e": -1.0, "segregation_energy_eV": 0.03}}, {"form": "in place of Al, 1.4 Å from the plane (the roomiest site)", "such_places_per_nm2": 2.71, "r²SCAN": {"site_without_the_guest": {"neighbours": "3 Cu at a mean 2.57 Å and 10 Al at a mean 3.00 Å", "Voronoi_volume_A3": 16.5}, "guest_to_neighbours_A": {"Cu": [2.45, 2.52, 2.56], "Al": [2.62, 2.77, 2.88, 2.93, 2.95, 3.06, 3.1, 3.19, 3.24, 3.26]}, "guest_Voronoi_volume_A3": 16.2, "largest_move_of_the_host_A": 0.16, "guest_Bader_charge_e": -0.75, "segregation_energy_eV": 0.12}}], "lowest_form": {"segregation_energy_eV": {"r²SCAN": -0.09, "PBEsol": -0.08, "RPBE": -0.08}, "agreement": "The methods agree on the sign. In r²SCAN, PBEsol and RPBE the boundary binds the guest. They span 0.01 eV, or 11% of the largest."}, "cohesion": {"method": "The cell is parted at the weakest cut that was found for the clean boundary (others may be as weak) by 13 Å of vacuum, with a dipole correction, and relaxed. The change in the work of separation is the guest's energy on the faces less that in its lowest form at the boundary (Rice and Wang's measure), so a positive one strengthens it and a negative one embrittles it. This is ideal brittle parting, with no plasticity, and it matters only as far as the guest gathers there. r²SCAN relaxed 9 of the potential's forms on the faces.", "lab_check": "Too few measurements could be compared to pass or fail our changes to cohesion in conducting compounds. r²SCAN had the right sign for 0 of 2 guests that mechanical tests find to strengthen NiAl's boundaries, or for 2 of 2 with the guest left where the cut finds it. No other compound was checked.", "with_the_guest_in_its_lowest_form_on_or_just_under_either_face": {"form": "in place of Al, 0.5 Å beneath the outermost plane of a face that ends in Al and Cu, though open to the vacuum", "r²SCAN": {"site_without_the_guest": {"neighbours": "2 Cu at a mean 2.51 Å and 6 Al at a mean 2.84 Å"}, "guest_to_neighbours_A": {"Cu": [2.41, 2.46], "Al": [2.56, 2.59, 2.74, 2.88, 2.92, 3.06]}, "largest_move_of_the_host_A": 0.24, "guest_Bader_charge_e": -1.13, "change_in_work_function_eV": 0.06, "segregation_energy_eV": -0.17}, "change_in_work_of_separation_eV_per_guest": {"r²SCAN": -0.07, "PBEsol": -0.01, "RPBE": -0.07}, "at_this_coverage": {"r²SCAN": {"J_m2": -0.02, "percent_of_the_clean_work": -0.7}}, "agreement": "In r²SCAN and RPBE it lowers the work of separation of the boundary. In PBEsol the value is within 0.05 eV of zero. They span 0.06 eV, or 86% of the largest."}, "with_the_guest_left_where_that_cut_finds_it": "the same form"}, "structure": {"about": "The lowest form at the boundary, relaxed in r²SCAN, in Å, from the guest outwards. The boundary is normal to z.", "cell": [[6.84, -4.802, 0.0], [1.689, 9.603, 0.0], [0.0, 0.0, 28.107]], "atoms": "Si 0.00 0.00 0.00; Cu 1.37 -1.43 -1.36; Cu -0.80 -0.96 2.08; Cu -2.27 0.56 0.89; Al -1.67 1.24 -1.61; Al 1.49 0.99 -1.96; Al 1.44 2.10 0.78; Al 0.68 -2.58 0.78; Al -0.98 -1.44 -2.27; Al 2.98 -0.36 0.61; Al -2.40 -1.89 0.42; Al 1.50 -0.12 2.79; Al -0.84 1.50 2.83; Al -1.51 2.95 0.40; Al -0.11 3.40 -2.26; Cu 3.02 -2.78 -0.19; Cu 0.68 -2.44 3.31; Cu 2.22 3.35 -1.35; Cu 3.81 1.97 -0.18; Al 0.65 -3.82 -1.93; Al -0.06 1.05 -4.21; Cu 1.53 2.34 3.32; Cu 0.01 3.79 2.15; Cu -2.42 0.17 -3.69; Al -3.12 -0.60 3.08; Al 1.40 -1.54 -3.92; Al -3.92 -0.83 -1.97; Al -1.65 -3.29 2.78; Al -2.57 -3.58 -1.60; Al 3.03 -2.75 2.34; Al -0.81 -0.91 4.68; Al -0.81 -4.78 0.12; Cu 3.73 1.73 -2.64; Cu 2.89 -3.08 -2.63; Al 3.87 2.06 2.35; Cu -0.93 -1.28 -4.85; Al -3.10 3.99 -1.99; Cu 3.06 0.90 4.50; Al 2.90 0.56 -4.69; Al 2.25 3.26 -3.93; Al 2.10 -5.14 0.58; Al 0.69 1.20 5.45; Cu -1.45 5.36 0.93; Al -2.42 2.65 -4.40; Al 0.64 -4.93 2.76; Al -2.29 4.19 3.11; Al -0.90 -3.75 -4.20; Al 2.19 -1.44 5.15; Al -2.31 1.75 5.04; Al -3.27 -2.15 -4.41; Cu -0.08 3.53 -4.84; Al 0.04 3.88 4.71; Cu 2.20 -3.91 4.48; Cu -1.59 4.97 -3.70; Cu -3.14 -0.58 5.64; Al -0.16 -3.60 5.43; Cu 1.41 2.09 -6.06; Al 2.06 -4.24 -4.68; Al -3.13 -3.06 5.01; Cu 0.57 -2.72 -6.05; Al 0.57 -0.25 -6.66; Al -2.42 0.26 -6.25; Cu -1.65 -2.06 6.82; Cu -0.80 2.74 6.83; Cu -2.30 4.22 5.66; Al 2.91 -1.86 -6.60; Al -0.93 2.39 -6.99; Al 0.70 -1.21 7.39; Al -1.78 -2.41 -7.00; Al -1.64 0.41 7.44; Al 3.05 0.96 7.06; Cu 2.92 0.61 -7.22; Cu 0.70 1.26 8.00; Al 1.34 -6.24 5.15; Al -1.58 5.06 -6.25; Al 2.20 -3.84 7.04; Al 1.55 3.59 7.39; Al -0.28 -5.05 -6.66; Cu 2.08 -4.19 -7.22; Cu -0.14 -3.54 7.99; Al -3.99 -1.71 7.79; Al -0.91 0.00 -8.89; Al -3.15 3.09 7.79; Al 1.43 2.16 -8.60; Al 0.59 -2.64 -8.60; Cu -3.26 -0.85 -8.39; Al -0.79 5.22 7.45; Cu 2.19 -0.18 9.21; Cu -2.42 3.95 -8.39; Al 2.08 -0.52 -9.35; Al 2.06 -6.66 -6.60; Al -1.64 -2.02 9.36; Al -3.26 1.62 -9.02; Al -0.80 2.78 9.36; Cu -0.93 2.47 -9.55; Cu -1.77 -2.33 -9.55; Al -0.07 4.81 -8.90; Al -0.14 0.08 10.12; Al -3.15 0.69 9.64; Al 1.31 -2.51 9.85; Al 2.16 2.29 9.85; Cu 1.35 -4.98 9.20; Cu 0.59 1.02 -10.72; Al 1.23 -5.32 -9.35; Cu -3.99 -1.63 10.35; Al 0.71 4.89 10.12; Cu -3.15 3.17 10.35; Al -2.31 5.49 9.64; Al -2.42 6.42 -9.02; Al -0.21 -1.31 -11.28; Cu -0.26 -3.78 -10.72; Al -3.27 -0.82 -10.95; Cu -1.63 1.61 11.41; Al 2.94 1.88 -11.25; Al 2.10 -2.92 -11.25; Al 0.63 3.49 -11.28; Al -2.42 3.97 -10.95; Al -1.76 1.32 -11.70; Al 2.22 -0.06 11.79; Cu 2.11 -0.44 -11.90; Cu -2.47 -3.19 11.41; Al -2.50 -0.64 12.07; Al 0.61 2.35 12.13; Al -0.23 -2.45 12.13; Al -2.61 -3.48 -11.69; Cu -0.13 -0.02 12.69; Al 1.37 -4.86 11.79; Al -1.66 4.16 12.07; Al 2.96 -2.71 12.43; Cu 1.27 -5.24 -11.90; Al 3.81 2.10 12.43; Al 0.59 1.15 -13.26; Cu 0.72 4.78 12.69; Al -1.68 -1.10 -13.47; Al -0.26 -3.65 -13.26; Cu -3.27 2.82 -13.14; Cu -4.11 -1.98 -13.14; Al -0.83 3.70 -13.47; Cu -1.75 1.35 13.86; Al 1.24 -1.48 -13.94; Al 3.61 0.45 -13.64; Al 2.09 3.32 -13.94; Cu -2.59 -3.45 13.86; Al 2.77 -4.35 -13.64"}, "run_times": ["relaxations with the learned potential PET-MAD, which propose the guest's sites, 3 runs (96 to 144 atoms): 46 to 139 s each on 16 vCPUs (AMD EPYC, Intel Xeon).", "r²SCAN relaxation, 27 runs (96 to 144 atoms): 78 to 396 s each on 8 vCPUs (AMD EPYC, Intel Xeon).", "r²SCAN single point, with a search for lower electronic states, in the DFT code, 2 runs (96 atoms): 360 to 375 s each on 8 vCPUs (AMD EPYC).", "PBEsol stresses of the perfect crystal, for its lattice, in the DFT code (6 atoms): 51 s on 16 vCPUs (AMD EPYC).", "PBEsol single point, with a search for lower electronic states, in the DFT code, 2 runs (96 atoms): 138 to 158 s each on 8 vCPUs (AMD EPYC).", "RPBE stresses of the perfect crystal, for its lattice, in the DFT code (6 atoms): 49 s on 16 vCPUs (AMD EPYC).", "RPBE single point, with a search for lower electronic states, in the DFT code, 2 runs (96 atoms): 108 to 138 s each on 8 vCPUs (AMD EPYC).", "r²SCAN single point, with a search for lower electronic states, in the DFT code (144 atoms): 36 s on one H100.", "r²SCAN single point, with a search for lower electronic states, in the DFT code, 9 runs (144 atoms): 311 to 995 s each on 16 vCPUs (AMD EPYC, Intel Xeon).", "PBEsol single point, with a search for lower electronic states, in the DFT code, 2 runs (144 atoms): 176 to 1,538 s each on 16 vCPUs (AMD EPYC, Intel Xeon).", "PBEsol single point, with a search for lower electronic states, in the DFT code (144 atoms): 15 s on one H200.", "RPBE single point, with a search for lower electronic states, in the DFT code, 2 runs (144 atoms): 183 to 1,611 s each on 16 vCPUs (AMD EPYC, Intel Xeon).", "RPBE single point, with a search for lower electronic states, in the DFT code (144 atoms): 18 s on one H200.", "r²SCAN single point, with a search for lower electronic states, in the DFT code (144 atoms): 44 s on one H200.", "PBEsol single point, with a search for lower electronic states, in the DFT code (144 atoms): 22 s on one H100.", "RPBE single point, with a search for lower electronic states, in the DFT code (144 atoms): 27 s on one H100."]}